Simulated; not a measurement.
{"material": "amorphous SiO₂/largely crystalline HfO₂ with an oxide layer of 75% Bi and 25% La", "family": "dipole layers between amorphous silica and largely crystalline hafnia", "design": {"dopant": "La", "codopant": "Bi", "share": 75}, "added_cations_1e14_per_cm2": {"Bi": 5.44, "La": 1.81}, "method": "Learned potentials made this structure. NEP89 quenched the two films, and PET-MAD relaxed them, and then, with every mass set to 25 u, melted the middle of the stack at 5000 K, held it at 3200 K for 4.5 ps, cooled it to 1400 K in 9 ps and then to 100 K, and relaxed it. r²SCAN at 500 eV (PAW, Γ point, dipole correction) then relaxed it for up to 12 steps, towards 0.12 eV/Å. Atoms tagged 0 stayed where the potentials put them, and those tagged 2 moved as one body. The undoped stacks' and crystalline oxides' values were calculated beforehand in the DFT code, with the same PAW files. A threshold shift is the vacuum step of a blank, which is the same stack with a layer of HfO₂, less this stack's.", "check_against_measurements": "This method missed its check: for six elements, differences between mean shifts were 0.32 V off, where 0.25 was allowed and predicting no change gives 0.44. That supports a large change's direction, and not its size. The other quantities are unchecked. No measured shift was compared for Bi.", "limits": "There is no silicon channel, gate metal or fixed charge, and the layer was put at the interface by hand. The potentials have no explicit long-range electrostatics. PET-MAD's energies favour large dipoles more than r²SCAN's do, so it probably exaggerates differences between layers. The slab's free faces can set its gap. The melt's height is fixed by an assumed volume for each oxide, which the added thickness mostly repeats.", "note": "This is one small glass. Its step scatters from glass to glass by 0.6 to 1.2 V, depending on the layer, so only the mean of many is a prediction. A state's shares are as the DFT code divides it among the atoms, and another division would give other shares.", "zero_of_the_shifts": "The blank only adds HfO₂ to HfO₂, which should shift nothing, yet its vacuum step lies 0.26 ± 0.05 V from that of the stack with no layer, for an unknown cause. So the zero of these shifts is unsure by about that much, and those from the blank were mostly more negative than the measured ones.", "threshold_shift_of_all_cells_V": {"mean": -0.705, "standard_error": 0.06, "cells": 126, "mean_from_the_stack_with_no_layer": -0.448}, "r2SCAN": {"vacuum_step_hafnia_less_silica_eV": -1.205, "slab_gap_eV": 3.307, "highest_filled_state_shares": {"O": 0.77, "Si": 0.01, "Hf": 0.02, "La": 0.0, "Bi": 0.19}, "lowest_empty_state_shares": {"O": 0.42, "Si": 0.02, "Hf": 0.02, "La": 0.09, "Bi": 0.45}, "threshold_shift_V": -1.18, "largest_force_left_eV_per_angstrom": 0.112, "dopants": {"Bi": {"effective_coordination_number": 3.35, "oxygen_bond_angstrom": 2.163, "share_of_its_oxygens_on_Si": 0.5, "share_of_its_oxygens_on_Hf": 0.38}, "La": {"effective_coordination_number": 5.04, "oxygen_bond_angstrom": 2.398, "share_of_its_oxygens_on_Si": 0.08, "share_of_its_oxygens_on_Hf": 0.83}}, "Si_O_Si_bridges": 43, "oxygens_on_one_Si": 10, "O_O_bonds": 0}, "structure_from_the_learned_potentials": {"cell_angstrom": [10.5, 10.5, 30.0], "elements": "O Si Si Si O O O Si O O O Si Si O Si O Si Si Si O Si O O Si O O O Si Si O O O O O Si O O Si O O Si O O O O Si O O Si O O O O Si O Si O O O Si Si O O Si O O O O O O O O Hf O O Hf O O O O Hf O O Hf Hf O Hf O O O Hf O Hf O O O O O Hf O Hf O O O Hf O O Hf O O Hf Hf O O Hf O O O O Hf Hf O O O O Hf O Hf O O Hf O O O Hf O O O Hf O Hf O O Hf La Bi Bi O O O O O Bi Bi O O O O O O Bi Bi La O", "tags": "11100011111001000110111001011001110001011000001100101011000001110010000121212211121221122211111221212111221211112122221122111122221211222222112111111111111111111111", "positions_angstrom": [[8.159, 5.893, 12.663], [2.784, 3.975, 11.168], [6.398, 7.322, 9.356], [1.159, 3.825, 6.142], [6.919, 7.622, 6.158], [6.469, 1.469, 6.379], [10.102, 4.057, 10.01], [0.147, 2.719, 10.744], [1.915, 10.378, 13.368], [8.088, 9.857, 11.025], [5.382, 8.328, 10.117], [8.874, 3.632, 6.468], [10.361, 4.846, 8.643], [0.238, 1.793, 15.665], [3.841, 4.795, 5.946], [1.033, 4.197, 7.729], [7.846, 0.888, 7.057], [7.378, 0.59, 10.211], [4.637, 9.756, 10.109], [4.77, 3.497, 5.547], [6.714, 5.608, 11.945], [10.08, 1.3, 10.145], [9.042, 6.642, 15.044], [8.081, 8.376, 7.042], [1.217, 0.791, 8.379], [6.538, 3.998, 12.126], [1.856, 8.238, 7.56], [1.822, 6.521, 12.552], [0.458, 0.023, 9.556], [8.982, 2.022, 6.761], [10.392, 9.069, 9.011], [3.419, 3.503, 12.566], [5.405, 6.318, 12.594], [2.09, 8.016, 12.038], [2.26, 1.358, 7.276], [3.602, 4.779, 7.545], [3.718, 9.927, 8.769], [8.177, 9.76, 12.665], [2.317, 4.683, 5.354], [7.611, 1.898, 11.146], [9.228, 6.816, 13.478], [7.567, 8.204, 8.601], [1.594, 2.268, 6.127], [10.159, 4.002, 5.516], [4.715, 6.122, 5.624], [6.066, 3.047, 6.43], [5.023, 7.336, 14.953], [5.747, 0.431, 10.169], [0.318, 7.854, 8.035], [0.245, 6.421, 8.809], [1.352, 10.147, 10.81], [8.157, 9.908, 6.5], [8.956, 8.383, 13.057], [4.162, 3.597, 8.487], [10.249, 2.916, 12.301], [4.555, 6.14, 13.986], [7.372, 3.883, 5.906], [3.384, 2.216, 8.088], [7.768, 0.681, 8.642], [3.17, 9.232, 7.393], [5.41, 7.195, 6.634], [3.996, 3.98, 10.05], [6.874, 6.203, 10.426], [2.279, 9.623, 11.996], [5.585, 6.609, 8.149], [2.811, 0.039, 6.5], [3.796, 9.956, 11.487], [9.612, 7.793, 6.914], [8.996, 4.578, 7.79], [4.389, 8.449, 6.702], [5.712, 3.369, 8.002], [2.08, 5.426, 11.362], [4.218, 10.485, 24.218], [4.723, 0.181, 19.391], [5.69, 10.486, 22.833], [3.006, 10.336, 20.465], [2.925, 8.743, 24.59], [8.21, 6.985, 22.638], [5.681, 1.864, 17.079], [9.541, 8.592, 20.563], [0.438, 8.746, 19.04], [8.213, 3.486, 22.64], [5.521, 2.117, 14.477], [4.218, 3.486, 24.22], [6.802, 5.239, 23.124], [9.572, 5.304, 20.697], [0.481, 5.167, 19.127], [5.685, 6.987, 22.831], [0.119, 1.735, 24.641], [0.118, 8.737, 24.643], [6.092, 1.713, 19.026], [9.626, 6.835, 18.693], [8.357, 3.626, 20.513], [4.212, 10.142, 15.436], [1.734, 5.271, 20.979], [2.964, 10.487, 22.632], [5.366, 8.735, 24.646], [10.089, 9.1, 17.235], [9.47, 3.486, 24.221], [7.031, 8.709, 20.971], [1.551, 5.24, 23.119], [1.722, 8.748, 20.963], [2.903, 6.238, 13.742], [7.099, 3.618, 18.966], [1.555, 1.738, 23.117], [0.434, 6.989, 22.828], [7.238, 10.37, 18.929], [6.805, 1.736, 23.126], [2.007, 10.102, 18.72], [2.018, 3.758, 18.897], [5.715, 8.792, 19.354], [8.406, 6.917, 20.48], [5.69, 3.487, 22.834], [7.021, 5.259, 20.987], [1.554, 8.738, 23.116], [0.439, 10.488, 22.827], [0.116, 5.237, 24.643], [5.363, 5.237, 24.646], [2.748, 3.044, 16.178], [3.046, 3.588, 20.547], [9.468, 6.987, 24.22], [8.216, 10.48, 22.64], [4.247, 8.691, 20.803], [4.253, 5.302, 20.617], [7.393, 1.721, 20.875], [8.45, 10.351, 20.517], [2.962, 3.488, 22.636], [9.472, 10.484, 24.22], [8.176, 5.239, 24.594], [8.179, 1.738, 24.595], [4.666, 3.385, 16.076], [2.922, 5.242, 24.59], [10.069, 0.312, 19.54], [7.017, 6.944, 18.965], [6.803, 8.736, 23.124], [2.958, 6.996, 22.634], [0.437, 3.489, 22.828], [2.926, 1.739, 24.589], [4.215, 6.988, 24.219], [5.366, 1.736, 24.646], [3.077, 7.007, 20.44], [6.77, 10.121, 13.319], [8.176, 8.736, 24.596], [5.688, 5.293, 19.204], [8.349, 7.654, 16.951], [1.012, 3.856, 15.385], [3.976, 8.32, 16.456], [4.497, 7.125, 18.895], [4.863, 4.714, 14.627], [9.952, 3.205, 19.44], [0.242, 4.521, 17.151], [9.25, 0.416, 13.27], [5.121, 2.293, 12.405], [8.37, 2.531, 12.996], [1.649, 6.992, 18.971], [4.717, 2.865, 19.82], [1.759, 2.833, 10.635], [0.275, 6.408, 13.056], [5.075, 4.719, 17.437], [2.125, 1.699, 20.874], [6.162, 0.234, 15.507], [0.311, 10.393, 14.77], [0.833, 1.79, 18.291], [5.879, 8.796, 17.231]]}, "structure_after_r2SCAN": {"cell_angstrom": [10.5, 10.5, 30.0], "elements": "O Si Si Si O O O Si O O O Si Si O Si O Si Si Si O Si O O Si O O O Si Si O O O O O Si O O Si O O Si O O O O Si O O Si O O O O Si O Si O O O Si Si O O Si O O O O O O O O Hf O O Hf O O O O Hf O O Hf Hf O Hf O O O Hf O Hf O O O O O Hf O Hf O O O Hf O O Hf O O Hf Hf O O Hf O O O O Hf Hf O O O O Hf O Hf O O Hf O O O Hf O O O Hf O Hf O O Hf La Bi Bi O O O O O Bi Bi O O O O O O Bi Bi La O", "tags": "11100011111001000110111001011001110001011000001100101011000001110010000121212211121221122211111221212111221211112122221122111122221211222222112111111111111111111111", "positions_angstrom": [[8.245, 5.877, 12.578], [2.778, 3.869, 11.122], [6.408, 7.32, 9.345], [1.159, 3.825, 6.142], [6.919, 7.622, 6.158], [6.469, 1.469, 6.379], [10.104, 4.056, 10.011], [0.158, 2.689, 10.694], [1.978, 10.033, 13.434], [8.123, 9.817, 10.935], [5.383, 8.304, 10.114], [8.874, 3.632, 6.468], [10.361, 4.846, 8.643], [0.618, 1.644, 15.589], [3.841, 4.795, 5.946], [1.033, 4.197, 7.729], [7.846, 0.888, 7.057], [7.386, 0.566, 10.201], [4.64, 9.729, 10.103], [4.77, 3.497, 5.547], [6.794, 5.601, 11.874], [10.035, 1.3, 10.085], [9.159, 6.721, 14.889], [8.081, 8.376, 7.042], [1.217, 0.791, 8.379], [6.608, 4.0, 12.048], [1.856, 8.238, 7.56], [1.897, 6.461, 12.396], [0.452, 0.023, 9.562], [8.982, 2.022, 6.761], [10.392, 9.069, 9.011], [3.35, 3.354, 12.526], [5.474, 6.296, 12.501], [2.135, 7.912, 11.758], [2.26, 1.358, 7.276], [3.602, 4.779, 7.545], [3.718, 9.927, 8.769], [8.22, 9.648, 12.562], [2.317, 4.683, 5.354], [7.569, 1.835, 11.204], [9.357, 6.807, 13.314], [7.567, 8.204, 8.601], [1.594, 2.268, 6.127], [10.159, 4.002, 5.516], [4.715, 6.122, 5.624], [6.066, 3.047, 6.43], [5.109, 7.197, 14.892], [5.755, 0.398, 10.151], [0.318, 7.854, 8.035], [0.245, 6.421, 8.809], [1.293, 10.191, 10.876], [8.157, 9.908, 6.5], [9.191, 8.361, 12.825], [4.162, 3.597, 8.487], [10.338, 2.824, 12.266], [4.617, 6.068, 13.875], [7.372, 3.883, 5.906], [3.384, 2.216, 8.088], [7.768, 0.681, 8.642], [3.17, 9.232, 7.393], [5.41, 7.195, 6.634], [4.043, 3.918, 10.06], [6.949, 6.197, 10.363], [2.28, 9.514, 11.946], [5.585, 6.609, 8.149], [2.811, 0.039, 6.5], [3.777, 9.941, 11.456], [9.612, 7.793, 6.914], [8.996, 4.578, 7.79], [4.389, 8.449, 6.702], [5.712, 3.369, 8.002], [2.109, 5.33, 11.247], [4.819, 10.364, 23.954], [5.344, 0.123, 19.252], [6.291, 10.366, 22.569], [3.596, 10.224, 20.224], [3.526, 8.622, 24.326], [8.811, 6.864, 22.374], [6.186, 1.765, 16.848], [10.12, 8.478, 20.34], [1.018, 8.639, 18.818], [8.814, 3.365, 22.375], [5.886, 2.038, 14.226], [4.819, 3.365, 23.956], [7.403, 5.118, 22.86], [10.156, 5.208, 20.374], [1.057, 5.059, 18.813], [6.286, 6.866, 22.566], [0.72, 1.614, 24.377], [0.719, 8.616, 24.379], [6.686, 1.619, 18.756], [10.187, 6.833, 18.422], [8.968, 3.509, 20.238], [4.468, 10.081, 15.39], [2.321, 5.154, 20.716], [3.565, 10.366, 22.368], [5.967, 8.614, 24.382], [10.743, 9.092, 16.938], [10.071, 3.365, 23.957], [7.615, 8.6, 20.712], [2.152, 5.119, 22.854], [2.295, 8.63, 20.693], [2.985, 6.218, 13.584], [7.734, 3.504, 18.671], [2.156, 1.617, 22.853], [1.035, 6.868, 22.564], [7.841, 10.213, 18.632], [7.406, 1.615, 22.862], [2.644, 9.959, 18.467], [2.62, 3.686, 18.63], [6.261, 8.679, 19.134], [8.974, 6.809, 20.218], [6.291, 3.366, 22.569], [7.616, 5.128, 20.715], [2.155, 8.618, 22.852], [1.04, 10.367, 22.563], [0.717, 5.116, 24.379], [5.964, 5.116, 24.382], [3.17, 2.755, 16.07], [3.639, 3.493, 20.282], [10.069, 6.866, 23.956], [8.817, 10.359, 22.376], [4.82, 8.566, 20.562], [4.837, 5.204, 20.374], [7.992, 1.602, 20.59], [9.033, 10.233, 20.25], [3.563, 3.368, 22.372], [10.074, 10.363, 23.955], [8.777, 5.118, 24.33], [8.78, 1.618, 24.331], [5.066, 3.236, 15.881], [3.523, 5.121, 24.325], [10.677, 0.16, 19.292], [7.552, 6.834, 18.719], [7.404, 8.616, 22.859], [3.559, 6.875, 22.37], [1.038, 3.368, 22.564], [3.527, 1.618, 24.325], [4.816, 6.867, 23.954], [5.967, 1.615, 24.382], [3.637, 6.881, 20.184], [6.776, 9.636, 13.225], [8.777, 8.615, 24.332], [6.249, 5.112, 18.947], [8.774, 7.727, 16.807], [1.515, 3.616, 15.127], [4.244, 8.252, 16.444], [5.028, 7.014, 18.637], [4.877, 4.594, 14.442], [10.569, 3.089, 19.178], [0.795, 4.461, 16.857], [9.085, 0.4, 13.264], [5.205, 2.321, 12.228], [8.437, 2.527, 13.02], [2.22, 6.877, 18.702], [5.351, 2.872, 19.502], [1.764, 2.769, 10.496], [0.377, 6.33, 12.943], [5.615, 4.586, 17.172], [2.744, 1.593, 20.585], [6.437, 0.022, 15.274], [0.335, 10.228, 14.768], [1.481, 1.664, 18.032], [6.263, 8.73, 17.017]]}, "run_times": ["melt and quench of 2 cells with the learned potential PET-MAD, 64 runs (164 atoms): 2,636 to 8,797 s each on 4 vCPUs (AMD EPYC, Intel Xeon).", "r²SCAN relaxation, 127 runs (164 atoms): 116 to 1,249 s each on 16 vCPUs (AMD EPYC, Intel Xeon).", "HSE06 single point, 4 runs (164 atoms): 659 to 1,110 s each on 16 vCPUs (Intel Xeon)."]}